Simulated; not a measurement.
{"formula": "Cs4NaPu3O12", "space_group": "Im-3m", "property": "magnetic ground state among collinear orders", "method": {"name": "r²SCAN", "program": "dft", "known_error": "On compounds of Ce, Yb and the actinides in our tests, it told rightly whether a magnet has a net moment or is an antiferromagnet in 29 of 41, and gave moments to 30 of 43 that have no magnetic order."}, "notes": ["The moments are spins alone, and a site's is that within a sphere whose radius is about 0.4 of its atom's shortest bond.", "A label such as O1 counts that element's sites, in the structure's order.", "The values with spin–orbit coupling rest on a further run, with no atom moved and the spins started along c. All the others leave it out. A small change in an actinide's spin doesn't show that the coupling matters little.", "A partly filled 5f shell has several states in r²SCAN, and a calculation can end in one that is up to 0.1 eV per atom above the lowest, with another gap and another ranking of the magnetic orders.", "The moments on plutonium are the spins alone, without the orbital moment, which opposes the spin and is usually as large or larger. The real moments on plutonium, and their order, may be quite different, or they may vanish.", "r²SCAN puts the filled 5f levels of plutonium too high and the empty ones too low, so the real gap may be much wider than r²SCAN's, as it was by 1.5 to 2 eV in our tests of three dioxides.", "With spin–orbit coupling a gap in r²SCAN is usually too narrow, so it needn't be nearer the real one than the gap without."], "caution": "Some of these results are doubtful; see the notes after them.", "values": {"magnetic_order": "ferrimagnetic", "kind_of_order_is_decided_in_this_method": false, "net_moment_μB_per_formula_unit": 3.0, "magnetisation_T": 0.1, "site_moments_μB": {"Pu": [1.81, -1.04], "O1": [0.03, -0.09], "O2": [0.05, -0.1]}, "with_spin_orbit": {"sizes_of_spin_moments_μB": {"Pu": {"from": 0.97, "to": 1.64}}, "net_spin_moment_μB_per_formula_unit": 2.74}, "without_it_on_the_same_k_points": {"sizes_of_spin_moments_μB": {"Pu": {"from": 1.04, "to": 1.81}}, "net_spin_moment_μB_per_formula_unit": 3.0}, "list_of_orders_from_another_structure_or_filling": [{"order": "the ground state's order (spins opposed in none of the Pu–Pu pairs at 4.40 Å and all at 4.43 Å)", "energy_meV_per_magnetic_atom": -1.8}, {"order": "spins opposed in none of the Pu–Pu pairs at 4.40 Å and half at 4.43 Å", "energy_meV_per_magnetic_atom": -0.9}, {"order": "parallel spins", "energy_meV_per_magnetic_atom": 0}, {"order": "spins opposed in all of the Pu–Pu pairs at 4.40 Å and all at 4.43 Å", "energy_meV_per_magnetic_atom": 5.2}]}, "structure": {"cell": {"a": 8.832}, "sites": [["Cs", "8c", 0.25, 0.25, 0.25], ["Na", "2a", 0, 0, 0], ["Pu", "6b", 0, 0.5, 0.5], ["O", "12d", 0.25, 0, 0.5], ["O", "12e", 0.2912, 0, 0]], "relaxed_in": "r²SCAN", "starting_structure": "a calculated one from the Alexandria database"}, "ground_state": {"method": "r²SCAN", "program": "dft", "energy_above_hull_meV_per_atom": 2}, "notes_on_the_results": {"notes": ["By their coarse meshes of k-points, the list's energies can be several meV off.", "The runs in the list of orders had another structure, spin state or filling of the orbitals than the ground state, so their energies don't measure the coupling of its spins.", "The magnetic order is undecided, since the lowest states are too close to rank with confidence. One of them has opposed spins and no net moment, and the values are for another. Spins are opposed in 2/3 of the Pu–Pu pairs at 4.42 Å and in 2/3 at 6.24 Å. The pairs that O bridges at over 140° are Pu–O–Pu at 4.42 Å (180°), 2/3 opposed.", "This is the lowest state found from 20 collinear starts. The list's distances and energies, per Pu, are from rougher runs with fewer k-points, on one structure close to the final one. With the two compared states relaxed and with the full k-points, this state lies 1.8 meV per Pu below parallel spins. In the rougher runs, an opposed order at −0.9 meV per Pu has a gap in r²SCAN that is 0.15 eV wider than parallel spins'. The list leaves out further states, from +6.8 up.", "Parallel spins gain 92 meV per Pu on leaving the crystal's symmetry, under which the electrons share a degenerate level's orbitals equally. That comes from filling some of those orbitals rather than others, together with the distortion, and mostly from the filling if the atoms hardly move. The comparison of the orders allows for it.", "Spin–orbit coupling, which the search of orders leaves out, splits an f shell's levels by itself, so the real crystal may gain nothing by distorting.", "A distortion to a lower symmetry strains the crystal by up to 0.5% and shifts atoms by up to 0.10 Å, which is averaged out in the structure that is given. Before that averaging, 2/3 of Pu has 6 O (2 at 1.83, 2 at 2.20 and 2 at 2.31 Å) and 1/3 has 6 O (2 at 1.86 and 4 at 2.12 Å)."]}}